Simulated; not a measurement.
{"formula": "Sr3CaO4", "space_group": "Cmmm", "property": "point defect", "of": {"defect": "Cl on O's site", "site": ["O", "4h", 0.2589, 0, 0.5]}, "method": {"name": "r²SCAN supercell at one k-point, searched from several starting structures in PBEsol, corrected for its size, and set against HSE06's band edges", "program": "VASP 6.6.1, with our DFT code for the band edges and the permittivity, and pydefect 0.10.1 for the correction"}, "notes": ["Charges from +1 to −1 were calculated, in a supercell of 48 atoms whose images lie 9.5 Å apart. There, at one mean-value k-point, away from Γ, VASP relaxed eleven defect structures with PBEsol, and then, with r²SCAN, the best at each charge that the defect held. A relaxation stops, often at its first step in the second functional, once it is predicted to gain under 4 meV more in the first or 8 meV in the second, and that gain is counted. One that runs out of steps may have up to 50 meV left. The size correction (after Kumagai and Oba) uses a static permittivity of 17.9 to 18.6 by axis. Of two sites it is on the one that is lowest at a charge of +1, by 0.19 eV in PBEsol. Its other charges were started only there, and on another site its levels may differ.", "The remaining notes are on the crystal's structure and ground state.", "The gap in r²SCAN is typically 20 to 30% too narrow, by our tests."], "caution": "Some of these results are doubtful; see the notes after them.", "structure": {"cell": {"a": 7.181, "b": 10.146, "c": 3.587}, "sites": [["Sr", "2a", 0, 0, 0], ["Sr", "4f", 0.25, 0.25, 0.5], ["Ca", "2b", 0.5, 0, 0], ["O", "4h", 0.2589, 0, 0.5], ["O", "4i", 0, 0.2551, 0]], "relaxed_in": "r²SCAN", "starting_structure": "a calculated one from the Alexandria database"}, "values": {"host_band_gap_eV": 4.81, "stable_charges": [1, 0], "transition_levels": [{"charges": "+1/0", "above_valence_band_eV": 4.79, "below_conduction_band_eV": 0.02, "kind": "shallow donor"}], "formation_energy_with_fermi_level_at_valence_band_top_eV": {"+1": -2.55, "0": 2.24}, "formation_energy_with_fermi_level_in_mid_gap_eV": -0.14, "growth_for_these_energies": {"favours_the_defect": "most", "chemical_potentials_from_elements_at_0_K_eV": {"Cl": -4.38, "O": -5.95}, "in_equilibrium_with": ["the phases into which the crystal would decompose, in its place", "elemental Sr", "solid SrO from the Materials Project", "solid Sr₄OCl₆ from the Materials Project"]}}, "ground_state": {"method": "r²SCAN", "program": "our DFT code", "energy_above_hull_meV_per_atom": 27, "magnetic_order": "none"}, "notes_on_the_results": {"notes": ["Aligned by the mean electrostatic potential, HSE06's valence-band top lies 0.75 eV below r²SCAN's, and its conduction-band bottom 0.32 eV above r²SCAN's, whose gap is 3.74 eV with the supercell's settings. Unless it is said below, a deep level stays put while those edges move, so its depth changes by that edge's shift.", "The level (+1/0) is shallow: no deeper state of its electron was found by a search that began in PBEsol, and a hydrogen-like model with a calculated band mass of 0.54 free-electron masses binds it by roughly 0.022 eV.", "At a charge of +1, it has 2 Ca at 2.68 to 2.71 Å and 4 Sr at 2.73 to 2.84 Å, where O had 2 Ca at 2.49 Å and 4 Sr at 2.54 to 2.58 Å.", "These energies put the crystal 27 meV per atom above its competing phases of other formulas, which is within the functional's error, so it is taken as level with them, which narrows the chemical potentials' range or fixes them.", "At a charge of −1 the extra electrons spread widely from each of the search's usual starting structures that settled in PBEsol, whose conduction band lies too low. So four distorted starting structures were relaxed again at a k-point where that band lies 0.64 eV higher. None gave a settled structure with those electrons localised in the gap. A DX centre isn't ruled out.", "Cl₂ and O₂ are taken as no richer than at 1000 K and 1 bar, and all else is at 0 K. With the Fermi level less than 2.55 eV above the valence-band top its energy is below zero, so it would form until it had pushed the Fermi level back.", "Only the nearest neighbours are listed, so longer bonds may be left out. HSE06 often makes so wide a gap too narrow, by a few tenths of an eV or, in the widest, by over 2 eV, so levels may lie further from one edge or both than is given, and one just inside the true gap may be missed. The edges' error also passes into the formation energies of charged states, and of those with a shallow or localised carrier."], "on_the_method": {"known_error": "Twenty donors' levels were 0.15 eV from measured ones on average, but the seven deeper than 0.1 eV were 0.4 off and the worst 1.4; formation energies were 0.5 eV off for Schottky and Frenkel pairs, nearly all in halides, and a like calculation of neutral oxygen vacancies was 0.8 eV off."}}, "run_times": {"this_property": ["Our DFT code, r²SCAN single point (8 atoms, 80 k-points): 5 s on 4 vCPUs (AMD EPYC).", "Our DFT code, HSE06 single point with band energies, 2 runs (8 atoms, 54 k-points, bands at 1 k-point): 17 to 18 s each on 16 vCPUs (AMD EPYC).", "Our DFT code, r²SCAN single point with band energies (8 atoms, 128 k-points, bands at 4 k-points): 6 s on 4 vCPUs (AMD EPYC).", "Our DFT code, r²SCAN DFPT Γ-point phonons, permittivity and Born charges with their ground state (8 atoms, 80 k-points, further k-points of its own for the field's response): 9 s on 16 vCPUs (AMD EPYC).", "pydefect, finite-size charge corrections, 10 runs: 2 s each on 4 vCPUs (Intel Xeon), summing to 20 s.", "Its runs, timed or not, include those on the perfect crystal, and any on an element, but not those behind its hull of competing phases."]}}